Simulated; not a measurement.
{"formula": "Tl4BiSc3Te8", "space_group": "R-3m", "property": "electric field gradients and quadrupole couplings", "method": {"name": "r²SCAN+rVV10", "program": "dft", "known_error": "In our tests on 74 crystals, 83 quadrupole couplings of various elements lay typically 10% from the measured ones, and within 25% four times in five, though small ones can be far off."}, "notes": ["The gradients are for atoms at rest. Vzz is the tensor's principal value of largest size. A coupling is the size of eQVzz/h, for the isotope's tabulated quadrupole moment Q (Stone, IAEA, INDC(NDS)-0833, 2021, and for Bi arXiv:2503.19488). A site's number counts its element's sites in the structure's order. The gradients are calculated with harder PAW data than usual, which can change the gradients at elements other than Bi by about a tenth.", "Spin–orbit coupling is left out, which can move the gradients at and beside Tl, Bi and Te. In our tests it moved some heavy elements' by next to nothing, and Bi's in Bi₂Se₃ by over half.", "The remaining notes are on the crystal's structure and ground state.", "Without spin–orbit coupling, the gap in r²SCAN+rVV10 of a compound of Pb, Bi or Po can be far wider than the real one, as it is in PbTe and Bi₂Te₃.", "With spin–orbit coupling a gap in r²SCAN+rVV10 is usually too narrow, so it needn't be nearer the real one than the gap without."], "structure": {"cell": {"a": 8.619, "c": 23.99}, "sites": [["Tl", "3a", 0, 0, 0], ["Tl", "9e", 0.5, 0, 0], ["Bi", "3b", 0, 0, 0.5], ["Sc", "9d", 0.5, 0, 0.5], ["Te", "6c", 0, 0, 0.2346], ["Te", "18h", 0.1595, 0.8405, 0.0968]], "relaxed_in": "r²SCAN+rVV10", "starting_structure": "a calculated one from the Alexandria database"}, "values": {"sites": {"Tl1": {"Vzz_1e21_V_per_m2": -5.89, "asymmetry": 0.0}, "Tl2": {"Vzz_1e21_V_per_m2": -3.89, "asymmetry": 0.25}, "Bi": {"Vzz_1e21_V_per_m2": -8.14, "asymmetry": 0.0, "Vzz_axis": "along c", "isotope": "209Bi", "quadrupole_coupling_size_MHz": 83.0, "highest_NQR_line_MHz": 13.8}, "Sc": {"Vzz_1e21_V_per_m2": -0.35, "asymmetry": 0.67, "isotope": "45Sc", "quadrupole_coupling_size_MHz": 1.88, "highest_NQR_line_MHz": 0.383}, "Te1": {"Vzz_1e21_V_per_m2": 1.8, "asymmetry": 0.0}, "Te2": {"Vzz_1e21_V_per_m2": 18.7, "asymmetry": 0.11}}}, "ground_state": {"method": "r²SCAN+rVV10", "program": "dft", "energy_above_hull_meV_per_atom": 8, "magnetic_order": "none"}, "notes_on_the_results": {"notes": ["By Löwdin's projections, Bi's p orbital along the axis of Vzz holds 0.86 electrons, and the two across it 0.83 each on average. These counts move charge from anions to cations, so they compare only between sites with like neighbours, and to about 0.03 electron. In our tests an imbalance of under 0.2 electron followed the gradient poorly.", "The remaining notes are on the crystal's structure and ground state.", "Spin–orbit coupling takes the ground state's density of states at the Fermi level from 0.00 to 0.03 per eV per atom."]}, "run_times": {"this_property": ["r²SCAN+rVV10 single point with electric field gradients (16 atoms, 108 k-points, 800 eV cutoff): 31 s on 16 vCPUs (Intel Xeon).", "r²SCAN+rVV10 single point (16 atoms, 108 k-points): 25 s on 16 vCPUs (Intel Xeon).", "Together these used 15 vCPU-minutes."]}}